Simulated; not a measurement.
{"formula": "Sc3Ru2Cu", "space_group": "Cmmm", "property": "Mössbauer parameters", "of": {"nucleus": "99Ru"}, "method": {"name": "r²SCAN", "program": "dft", "known_error": "In our tests its isomer shifts missed 11 measured ones by 0.06 mm/s on average, of a range of 1.9."}, "notes": ["The parameters are for atoms at rest. Velocities are for the γ ray of 89.4 keV. The coupling is eQVzz, for the excited level's tabulated quadrupole moment Q of +231 mb (Stone, IAEA, INDC(NDS)-0833, 2021).", "The isomer shift is against Ru metal, from the density at the nucleus by a straight line that is fitted to the measured shifts of 11 sites. Four of those are complex ions, which we calculated in salts of our own choice. We haven't compared this nucleus's calculated couplings with measured ones."], "values": {"sites": {"Ru": {"isomer_shift_mm_per_s": -0.08, "quadrupole_coupling_mm_per_s": -0.35, "Vzz_1e21_V_per_m2": -4.46, "asymmetry": 0.52, "Vzz_axis": "along c"}}}, "structure": {"cell": {"a": 4.526, "b": 13.454, "c": 3.244}, "sites": [["Sc", "2a", 0, 0, 0], ["Sc", "4i", 0, 0.3285, 0], ["Ru", "4j", 0, 0.1638, 0.5], ["Cu", "2c", 0.5, 0, 0.5]], "relaxed_in": "r²SCAN", "starting_structure": "a guess, made by putting other elements into another crystal's structure, and relaxing or resizing it with learned potentials"}, "ground_state": {"method": "r²SCAN", "program": "dft", "energy_above_hull_meV_per_atom": 3, "magnetic_order": "none"}, "notes_on_the_results": {"notes": ["By Löwdin's projections, Ru's d orbitals hold 7.64 electrons, and dxy + dx²−y² − (dxz + dyz)/2 − dz² is +0.01, with z along the axis of Vzz. These counts move charge from anions to cations, so they compare only between sites with like neighbours, and to about 0.03 electron. A positive imbalance makes Vzz more positive, but uneven p orbitals, which aren't counted, often outweigh it."]}, "run_times": {"this_property": ["r²SCAN single point with electric field gradients (6 atoms, 3,888 k-points): 31 s on 16 vCPUs (Intel Xeon).", "r²SCAN single point with electric field gradients (6 atoms, 1,920 k-points): 47 s on 4 vCPUs (Intel Xeon).", "r²SCAN single point (6 atoms, 936 k-points): 30 s on 4 vCPUs (Intel Xeon).", "Together these used 13 vCPU-minutes."]}}